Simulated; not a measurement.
{"material": "amorphous Hf₇₂Sr₂₈ oxide", "nominal_atomic_percent": {"Hf": 26.47, "O": 63.24, "Sr": 10.29}, "how_its_cells_were_made": "The learned potential PET-MAD-S 1.6 cooled 6 melts of about 98 atoms (starting temperature 4300 to 4500 K) at 95 to 99 K/ps, with its pressure corrected to DFT's, to 45% of their starting temperature, and then to 300 K in a few ps. VASP, in r²SCAN+rVV10 without spin, then relaxed each glass's atoms and volume at 0 K. Springs kept the hot anions from pairing. So fast a quench leaves more disorder than a real glass has, and the composition may really crystallise or unmix.", "cell": "Number 2 of 6. One cell's values scatter about the glass's.", "atoms_in_the_cell": {"Hf": 26, "O": 62, "Sr": 10}, "structure": {"method": "A learned potential's quench, last relaxed in r²SCAN+rVV10 by our DFT code.", "cubic_cell_side_angstrom": 11.106, "positions_angstrom": {"Hf": [[5.28, 4.43, 10.88], [2.74, 0.81, 7.83], [9.61, 5.9, 6.64], [8.34, 8.81, 7.26], [1.13, 4.15, 8.05], [8.77, 2.62, 8.31], [0.08, 4.76, 3.36], [2.31, 6.79, 6.58], [2.87, 5.17, 1.83], [7.22, 0.91, 1.96], [0.2, 7.63, 8.89], [8.07, 8.85, 4.28], [2.19, 2.29, 10.64], [6.09, 5.94, 2.72], [2.36, 8.21, 2.66], [10.48, 5.0, 10.53], [4.63, 2.27, 1.96], [8.41, 3.72, 1.03], [5.69, 0.81, 10.14], [7.29, 6.83, 10.03], [1.51, 2.02, 2.89], [8.9, 10.42, 9.9], [5.28, 9.35, 8.02], [6.23, 1.32, 6.82], [1.42, 10.07, 0.13], [3.15, 0.12, 4.9]], "O": [[1.89, 10.63, 6.51], [6.19, 2.08, 3.21], [1.22, 0.99, 1.11], [1.52, 4.89, 6.27], [9.12, 3.42, 10.19], [1.87, 6.29, 8.54], [8.36, 6.93, 8.23], [10.93, 2.76, 3.71], [9.87, 9.1, 8.62], [8.51, 7.33, 5.7], [6.45, 8.72, 6.4], [9.74, 8.61, 3.43], [9.52, 0.86, 8.87], [6.31, 4.96, 9.37], [5.74, 3.05, 6.27], [10.42, 4.46, 1.51], [3.96, 6.76, 2.55], [5.74, 7.64, 8.96], [6.55, 2.96, 0.62], [1.25, 6.33, 2.29], [4.31, 2.38, 10.7], [8.41, 4.36, 7.03], [9.96, 5.24, 4.77], [5.95, 6.29, 0.52], [10.57, 5.43, 8.52], [0.09, 7.39, 6.83], [10.43, 10.13, 0.09], [7.31, 10.17, 8.39], [2.09, 7.62, 4.71], [5.28, 0.52, 1.19], [4.68, 0.53, 8.2], [3.4, 5.2, 10.99], [2.49, 2.71, 8.6], [7.92, 8.54, 10.85], [5.94, 5.41, 4.55], [8.18, 1.67, 6.41], [1.48, 8.92, 9.61], [4.8, 4.33, 2.07], [4.99, 11.09, 5.73], [6.65, 7.86, 3.15], [2.12, 0.43, 9.83], [0.03, 6.86, 10.72], [6.82, 1.9, 8.76], [8.63, 5.73, 0.04], [7.77, 10.47, 2.99], [10.77, 2.92, 7.55], [1.1, 0.38, 4.01], [2.02, 4.1, 3.45], [0.92, 3.78, 10.25], [0.83, 9.26, 2.01], [4.02, 5.98, 6.33], [8.87, 1.99, 1.96], [3.04, 8.91, 0.81], [3.45, 1.62, 3.47], [5.06, 10.02, 10.03], [7.49, 0.28, 11.08], [3.61, 8.48, 7.36], [7.74, 4.85, 2.51], [2.66, 3.04, 1.39], [3.45, 9.64, 3.64], [9.09, 9.95, 5.76], [2.81, 1.83, 6.11]], "Sr": [[7.71, 3.57, 4.69], [4.73, 7.94, 4.93], [10.28, 10.98, 2.39], [5.59, 9.09, 1.11], [9.74, 7.75, 1.26], [10.61, 1.22, 5.91], [3.46, 7.44, 9.92], [6.24, 5.63, 7.08], [0.29, 9.13, 5.19], [3.76, 3.88, 5.23]]}}, "density": {"method": "The volume that VASP's r²SCAN+rVV10 gave after the learned potential's quench.", "known_error": "It was 4% from the measured density (root mean square) in 45 oxide glasses and dense films.", "g_per_cm3": 7.89}, "thermal_conductivity": {"method": "Calculated by the harmonic theory of Allen and Feldman, in r²SCAN+rVV10 without spin, by our plane-wave PAW DFT code. That relaxed the cell's atoms again at its volume, to 0.003 eV/Å, and found its force constants by perturbation theory, at 500 eV and Γ. They were interpolated to 4×4×4 wavevectors, with the long-ranged forces of the Born charges. A mode's diffusivity sums its couplings to the others by the heat flux, and we gave that sum's delta function a Gaussian's standard deviation of 1 meV, which is four spacings of the lower half of the modes. The modes have Bose–Einstein statistics, and the structure is frozen at every temperature. Anharmonicity, the long free paths of sound waves, any electrons' heat and a film's interfaces are left out.", "known_error": "It usually reads low, and it failed its check on films. For about 55 bulk oxide glasses at room temperature, it gave a median 0.8 of the measured value, and 0.65 to 1.1 for eight in ten. About a quarter of those were measured as diffusivities, which we multiplied by our own heat capacities. For 19 oxide and nitride films the median was 0.8 too, but that range was 0.5 to 1.6, and it predicted the changes between one laboratory's films no better than assuming none. In–Zn and In–Ga–Zn oxides read 0.45 to 0.75, and no oxide of Hf or Zr could be checked. Other temperatures are nearly unchecked, and the cold values can be much lower still, as Si₃N₄'s was at 100 K.", "at_300_k_w_per_m_k": 0.724, "along_x_y_and_z_at_300_k_w_per_m_k": [0.707, 0.735, 0.731], "by_temperature_w_per_m_k": {"100 K": 0.393, "150 K": 0.521, "200 K": 0.613, "250 K": 0.678, "300 K": 0.724, "400 K": 0.781, "500 K": 0.813, "600 K": 0.832}}, "dielectric_response": {"method": "Perturbation theory in r²SCAN+rVV10 by our DFT code, on a shifted 2×2×2 mesh, with the ions' part from the harmonic modes at Γ. One soft mode can dominate that part in a cell.", "known_error": "These weren't themselves checked against measurements. In 356 oxide cells both constants were a median 2% above those of a method in VASP, whose static constant erred by about 25% against measured oxides. That one was 1.6 to 1.8 times too high for five of nine films with much La or Zr, and only 0.4 to 0.6 of the four highest measured constants, those of Nb₂O₅, SrTa₂O₆, LaLuO₃ and a bismuth borate.", "electronic_dielectric_constant": 3.91, "static_dielectric_constant": 17.3, "mean_born_charges_e": {"Hf": 4.74, "O": -2.41, "Sr": 2.6}}, "run_times": ["r²SCAN+rVV10 relaxation, perturbation theory with a field and Allen–Feldman sums in our DFT code (98 atoms): 814 s on 16 vCPUs (AMD EPYC)."]}